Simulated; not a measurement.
{"formula": "Fe2GeO4", "space_group": "I4_1/a", "property": "the gap and the moments in a hybrid functional", "method": {"name": "a hybrid functional, starting from the crystal as relaxed in r²SCAN+U (U = 2.5 eV on Fe)", "program": "dft", "settings": {"hybrid": "B3LYP"}, "run_in": "B3LYP", "as_run": ["The DFT code calculated the crystal as relaxed in r²SCAN+U, with no atom moved and in its magnetic order, in B3LYP, which has 20% exact exchange at every range, with parameters fitted to molecules."], "in_general": "Bands and any moments are made self-consistent in the hybrid from the ground state's magnetic order, with atoms held and without spin–orbit coupling. The less a crystal screens, the more exact exchange it needs. In our tests against 125 nonmagnetic solids' measured gaps, HSE06 was mostly nearer where PBE0 gave under 5 eV, which averaged 0.5 too wide. PBE0 was nearer above. Beyond 6.5 eV both fell short. The DFT code gives the levels and the moments, and our own scripts find the band edges among them."}, "notes": ["The DFT code calculated the crystal as relaxed in r²SCAN+U, with no atom moved and in its magnetic order, in B3LYP, which has 20% exact exchange at every range, with parameters fitted to molecules."], "structure": {"origin_choice": 2, "cell": {"a": 5.953, "c": 8.469}, "sites": [["Fe", "8c", 0, 0, 0], ["Ge", "4b", 0, 0.25, 0.625], ["O", "16f", 0.0054, 0.0062, 0.7463]], "relaxed_in": "r²SCAN+U (U = 2.5 eV on Fe)", "starting_structure": "a measured one from the Crystallography Open Database"}, "values": {"band_gap_by_B3LYP_in_eV": 2.54}, "notes_on_the_results": {"notes": ["Band gap (B3LYP): 2.54 eV, indirect. The least direct gap is 2.56 eV. That is in the zone of the magnetic cell, which is twice as large as the crystal's primitive cell and folds its bands. r²SCAN+U's own gap is 1.65 eV, and direct.", "Moments in B3LYP: Fe 3.45 (3.47 before) μB, with a net moment of 0.00 μB per formula unit."]}, "run_times": {"this_calculation": ["B3LYP single point with band energies (28 atoms, 30 k-points, bands at 5 k-points, spin-polarised): 5.2 min on 16 vCPUs (Intel Xeon)."]}}